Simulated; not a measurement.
{"material": "A free film of monoclinic (P2₁/c) Hf0.5Zr0.5O2 with (111) faces, 5 layers of cations thick, at its crystal's own lattice, with 3 × (H2O taken up) on each face of the cell", "series": ["A free film of monoclinic (P2₁/c) Hf0.5Zr0.5O2 with (111) faces, 5 layers of cations thick, at its crystal's own lattice, with both faces ended alike. What changes is the ending.", "A free film of a compound in the phase monoclinic (P2₁/c) with (111) faces, 5 layers of cations thick, at its crystal's own lattice, with 3 × (H2O taken up) on each face of the cell. What changes is the compound.", "A free film of Hf0.5Zr0.5O2 with faces that come from the fluorite cube's {111}, 5 layers of cations thick, at its crystal's own lattice, with 3 × (H2O taken up) on each face of the cell. What changes is the phase and its face.", "A free film of monoclinic (P2₁/c) Hf0.5Zr0.5O2 with (111) faces, 5 layers of cations thick, at its crystal's own lattice, with n × (H2O taken up) on each face of the cell. What changes is the number n."], "method": "Plane-wave PAW DFT in VASP 6.6.1, with static nuclei and a 600 eV cutoff, on a neutral periodic film of Zr10Hf10O46H12 with 14 Å of vacuum and a dipole correction. It was cut from the crystal's r²SCAN+rVV10 structure (indexed on a cell of 5.107, 5.209 and 5.268 Å at 90.0°, 99.2° and 90.0°), with a face of 7.295 × 7.409 Å at 115.0°. Hf and Zr fill alternate planes, which cross the film. Energies are on a 1×2 k-mesh that is shifted off Γ. Levels are on a 2×2 one with Γ, which can miss a band's edge, and so are HSE06's energies, as differences from r²SCAN+rVV10's. One-shot HSE06 is HSE06's energy and levels on r²SCAN+rVV10's orbitals, without self-consistency. There is no vibrational energy, substrate or electrode. The learned potential PET-MAD, with an electrostatic term of ours, relaxed 1277 arrangements of a face on 1 cut of the crystal, with the inside held, and then 48 whole films. With its steps, r²SCAN+rVV10 relaxed 3 structures, and this is the lowest that keeps the phase. The others ended +0.15 and +0.18 eV from it. No larger cell was searched, and no other phase unless the film fell into it. Every atom was free, with no symmetry. The other functionals' values are single points on that structure and on its crystal's. By our own marks, a film keeps its phase if at most a twentieth of its middle layers' bonds break, as few are new, and as vectors they lie within 0.42 Å of the crystal's on average. A bond that moves by over 1.2 Å counts as broken.", "known_errors": ["r²SCAN+rVV10's adsorption energies of water, with no vibrations, against 10 heats measured on oxides' powders: 39% off on average (our mark is 25%), and 10 are too large in size; the changes between them are 59% off (mark 50%), and 26 of 33 go the right way. This missed our marks.", "r²SCAN+rVV10's adsorption energies of water and ammonia, with no vibrations, against 6 from thermal desorption off single faces of TiO2 and MgO: 24% off on average (our mark is 25%), and 5 are too large in size; the changes between them are 40% off (mark 50%), and 6 of 6 go the right way. This met our marks.", "r²SCAN+rVV10's surface energies with water, against 7 measured on powders: 62% off on average (our mark is 25%), and 0 are too large in size; the changes between them are 92% off (mark 50%), and 13 of 17 go the right way. This missed our marks.", "The crystals' ionisation energies in HSE06, one-shot or self-consistent, against 9 from photoemission on oxides and GaN: 7% off on average (our mark is 10%), and 3 are too large in size; the changes between them are 71% off (mark 50%), and 24 of 27 go the right way. This missed our marks.", "A search with twice the effort, from another seed, found a lower form, by over 0.02 J/m², in 3 of 34 films with an ending or moved ions that keep their phase. The largest gain was 0.09 J/m², or 8% of their mean surface energy.", "The records give the forms so found, but a film with no such start may have missed as much.", "With hydrogen on the faces, the levels depend on which of several nearly tied arrangements is lowest. In 33 of our first 94 watered films with several forms, those within 0.1 eV of each other differed by over 0.5 eV in the vacuum's step, and by up to 1.9 eV, or 30% of an ionisation energy.", "In PBEsol, Quantum ESPRESSO's energies for each area differ from VASP's by 1.1% on average, in 82 of our bare films.", "On average over the 306 of our bare Hf0.5Zr0.5O2 films that had both, one-shot HSE06 differs from self-consistent HSE06 by 0.2% in the energy for each area, +0.05 eV (+0.6%) in the ionisation energy and +0.13 eV (+2.4%) in the gap."], "thickness_at_the_crystal's_density_nm": 1.41, "r²SCAN+rVV10_phase": "Of the 56 bonds that its middle has as cut, it has broken 0, and it has made 0 new. As vectors they lie 0.04 Å from the crystal's. The coordination there is 6.7. So it keeps its phase.", "energies": {"about": "The film's energy over that of its crystal and the gases, for the area of its two faces, so it's their mean. The cell takes up 6 H2O, as free molecules at 0 K.", "surface_energy_J_per_m2": {"r²SCAN+rVV10": 0.119, "r²SCAN": 0.035, "PBEsol": -0.025, "LDA": -0.205, "one-shot HSE06": 0.093}, "the_compound's_usual_phase": "monoclinic (P2₁/c)", "the_film's_energy_over_that_phase's_crystal_and_the_gases_meV_per_cation": {"r²SCAN+rVV10": 36.2, "r²SCAN": 10.7, "PBEsol": -7.5, "LDA": -62.8, "one-shot HSE06": 28.5}, "coverage": "6.12 × (H2O taken up) per nm²", "energy_of_the_change_from_the_bare_film_eV": {"for": "each (H2O taken up)", "r²SCAN+rVV10": -1.554, "r²SCAN": -1.402, "PBEsol": -1.39, "LDA": -1.818, "one-shot HSE06": -1.224, "methods_agree_on_the_sign": "yes"}}, "r²SCAN+rVV10_stress": {"about": "The film's stress beyond its crystal's, as the mean of its two faces. It's positive where a face would shrink, and x is along the cell's first axis.", "surface_stress_N_per_m": {"xx": 1.76, "yy": -0.35, "xy": -0.64}}, "levels_eV": {"the_top's_vacuum_over_the_bottom's": {"r²SCAN+rVV10": -0.04, "r²SCAN": -0.04, "PBEsol": -0.04, "LDA": -0.04}, "about_the_edges": "Against the vacuum beside each face. The film's own edges are its last filled and first empty levels, wherever in the film they lie. The crystal's edges are those of the bulk, placed by the mean potential at the middle layers' cations, so they leave out surface states and confinement.", "the_film's_own_edges": {"r²SCAN+rVV10": {"top": {"ionisation_energy": 6.7, "electron_affinity": 2.29}, "bottom": {"ionisation_energy": 6.75, "electron_affinity": 2.33}, "gap": 4.42}, "one-shot HSE06": {"top": {"ionisation_energy": 7.44, "electron_affinity": 1.84}, "bottom": {"ionisation_energy": 7.48, "electron_affinity": 1.88}, "gap": 5.6}}, "the_crystal's_edges": {"r²SCAN+rVV10": {"top": {"ionisation_energy": 6.68, "electron_affinity": 2.42}, "bottom": {"ionisation_energy": 6.73, "electron_affinity": 2.46}, "gap": 4.27}, "one-shot HSE06": {"top": {"ionisation_energy": 7.41, "electron_affinity": 1.97}, "bottom": {"ionisation_energy": 7.46, "electron_affinity": 2.01}, "gap": 5.45}}, "change_in_the_crystal's_ionisation_energy_from_the_bare_film_as_the_faces'_mean": {"r²SCAN+rVV10": -0.57, "one-shot HSE06": -0.57, "methods_agree_on_the_sign": "yes"}}, "r²SCAN+rVV10_structure": {"about": "Coordinations are Hoppe's effective ones, with their weighted bond lengths. An anion's charge is Bader's, with its hydrogens'. A face's anions are those down to 1.2 Å under its outer layer of cations.", "space_group_within_0.05_A": "P1", "its_cut_leaves_two_like_faces": true, "the_crystal": {"coordination": 6.7, "bond_A": 2.134, "bader_charge_e": 2.66, "anions": ["4 O on 3 cations at 2.09 Å, -1.31 e", "4 O on 4 cations at 2.20 Å, -1.36 e"]}, "layers_of_cations_from_the_top": {"coordination": [6.5, 6.7, 6.7, 6.7, 6.5], "bond_A": [2.133, 2.13, 2.132, 2.13, 2.132], "bader_charge_e": [2.67, 2.67, 2.66, 2.66, 2.67]}, "spacings_between_them_A": [2.836, 2.828, 2.829, 2.833], "their_changes_from_the_crystal's_percent": [0.4, 0.1, 0.2, 0.3], "each_face's_anions_and_any_foreign_ones_inside": {"top": ["3 O on 3 cations at 2.13 Å, -1.32 e", "2 O on 4 cations at 2.18 Å, -1.36 e", "2 OH on 1 cation at 2.11 Å, -0.68 e", "2 OH on 2 cations at 2.14 Å, -0.68 e", "1 OH2 on 1 cation at 2.31 Å, +0.02 e"], "bottom": ["4 O on 3 cations at 2.12 Å, -1.31 e", "2 O on 4 cations at 2.18 Å, -1.36 e", "2 OH on 1 cation at 2.09 Å, -0.68 e", "2 OH on 2 cations at 2.14 Å, -0.68 e", "1 OH2 on 1 cation at 2.35 Å, +0.02 e"]}, "cell_A": [[7.295, 0.0, 0.0], [-3.13, 6.715, 0.0], [0.0, 0.0, 30.1]], "fractional_positions": {"H": "0.0562 0.7562 0.7678; 0.7806 0.4036 0.7670; 0.2641 0.7332 0.7645; 0.5138 0.5983 0.7595; 0.4815 0.3070 0.7421; 0.5065 0.8491 0.7287; 0.0597 0.3068 0.2709; 0.0824 0.8430 0.2584; 0.0513 0.5560 0.2417; 0.3041 0.4251 0.2352; 0.7831 0.7515 0.2341; 0.5129 0.4053 0.2322", "O": "0.1992 0.8267 0.7615; 0.7282 0.4821 0.7501; 0.4133 0.6299 0.7446; 0.3486 0.2408 0.7273; 0.9889 0.3398 0.7160; 0.5449 0.9823 0.7135; 0.9428 0.8571 0.7041; 0.1785 0.6790 0.6725; 0.5775 0.5245 0.6657; 0.1343 0.1682 0.6572; 0.7675 0.2698 0.6483; 0.7074 0.9101 0.6310; 0.3494 0.0052 0.6263; 0.9003 0.6567 0.6175; 0.2991 0.5043 0.6125; 0.5358 0.3350 0.5763; 0.9397 0.1793 0.5700; 0.4834 0.8229 0.5631; 0.1478 0.9319 0.5544; 0.0579 0.5629 0.5398; 0.7134 0.6678 0.5318; 0.2626 0.3214 0.5228; 0.6619 0.1619 0.5170; 0.9009 0.9949 0.4828; 0.2999 0.8299 0.4760; 0.8480 0.4839 0.4691; 0.5095 0.5891 0.4604; 0.4202 0.2201 0.4458; 0.0773 0.3283 0.4375; 0.6228 0.9720 0.4287; 0.0270 0.8218 0.4235; 0.2637 0.6524 0.3875; 0.6620 0.4953 0.3817; 0.2119 0.1459 0.3746; 0.8606 0.2418 0.3686; 0.7983 0.8821 0.3517; 0.4269 0.9833 0.3434; 0.9846 0.6274 0.3337; 0.3832 0.4767 0.3276; 0.6203 0.3002 0.2967; 0.0194 0.1701 0.2850; 0.5721 0.8103 0.2847; 0.2169 0.9091 0.2727; 0.1519 0.5242 0.2565; 0.8343 0.6729 0.2512; 0.3693 0.3318 0.2375", "Hf": "0.2515 0.9791 0.6929; 0.8334 0.0661 0.6868; 0.6227 0.6436 0.6002; 0.1840 0.7158 0.5969; 0.9848 0.3064 0.5050; 0.5484 0.3775 0.5025; 0.3463 0.9626 0.4116; 0.9121 0.0360 0.4095; 0.7089 0.6223 0.3149; 0.2768 0.6967 0.3132", "Zr": "0.2851 0.4576 0.6875; 0.8525 0.5308 0.6858; 0.6505 0.1176 0.5905; 0.2158 0.1909 0.5884; 0.0147 0.7765 0.4977; 0.5773 0.8468 0.4951; 0.3787 0.4378 0.4033; 0.9392 0.5086 0.3998; 0.7302 0.0865 0.3125; 0.3104 0.1737 0.3072"}}, "run_times": ["a crystal's r²SCAN+rVV10 relaxation in VASP, with steps from PET-MAD (12 atoms): 255 s on 16 vCPUs (AMD EPYC).", "a search of the faces with the learned potential PET-MAD, 5 runs (60 to 78 atoms): 207 to 1,334 s each on 16 vCPUs (AMD EPYC, Intel Xeon).", "a film's r²SCAN+rVV10 relaxation in VASP, with steps from PET-MAD, 4 runs (60 to 78 atoms): 554 to 1,393 s each on 16 vCPUs (AMD EPYC, Intel Xeon).", "relaxations with the learned potential PET-MAD, 3 runs (60 to 78 atoms): 35 to 81 s each on 8 vCPUs (AMD EPYC, Intel Xeon).", "a film's single points in VASP, in r²SCAN+rVV10, r²SCAN, PBEsol and the LDA, with Bader's charges by critic2, 2 runs (60 to 78 atoms): 1,154 to 1,391 s each on 16 vCPUs (AMD EPYC, Intel Xeon).", "a film's one-shot HSE06 single point in VASP, after one in r²SCAN+rVV10 (78 atoms): 1,159 s on 32 vCPUs (AMD EPYC).", "a crystal's single points in VASP, in r²SCAN+rVV10, r²SCAN, PBEsol and the LDA, with Bader's charges by critic2 (12 atoms): 268 s on 8 vCPUs (AMD EPYC).", "a crystal's one-shot HSE06 single point in VASP, after one in r²SCAN+rVV10, 2 runs (12 atoms): 210 to 264 s each on 8 vCPUs (AMD EPYC).", "a crystal's single points in VASP, in r²SCAN+rVV10, r²SCAN, PBEsol and the LDA, with Bader's charges by critic2 (12 atoms): 322 s on 16 vCPUs (AMD EPYC).", "a film's one-shot HSE06 single point in VASP, after one in r²SCAN+rVV10 (60 atoms): 1,545 s on 16 vCPUs (AMD EPYC).", "a molecule's r²SCAN+rVV10 relaxation in VASP, and its single points in the other functionals (3 atoms): 457 s on 16 vCPUs (AMD EPYC)."]}